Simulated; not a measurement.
{"formula": "CsBiGeTe3", "space_group": "P2_1/m", "property": "refractive index and optical absorption", "method": {"name": "r²SCAN+rVV10 by independent particles, moved to HSE06's gap, without excitons, local fields, phonons or spin–orbit coupling", "program": "dft", "known_error": "In our tests on 54 crystals with direct gaps over 1.2 eV, it missed the refractive index measured below the gap by 3% on average, while Abbe numbers were about a quarter too high, and absorption near the edge was often only half the measured."}, "notes": ["If p, d or f levels of Bi and Te form a band edge, spin–orbit coupling mixes them, which can brighten a weak or forbidden transition, though not one that parity forbids, and can shrink the spread between polarisations.", "The onsets share the error of HSE06's gap. In our tests on 56 compounds of Tl, Pb or Bi, HSE06 without spin–orbit coupling missed the measured gap by 0.5 eV on average, and was usually too wide.", "The remaining notes are on the crystal's structure and ground state.", "The ground state's two gaps alone don't show whether spin–orbit coupling has inverted the bands.", "Without spin–orbit coupling, the gap in r²SCAN+rVV10 of a compound of Pb, Bi or Po can be far wider than the real one, as it is in PbTe and Bi₂Te₃.", "With spin–orbit coupling a gap in r²SCAN+rVV10 is usually too narrow, unless the bands are inverted, so it needn't be nearer the real one than the gap without."], "caution": "Some of these results are doubtful; see the notes after them.", "values": {"refractive_index_at_long_wavelengths": 3.36, "electronic_permittivity": 11.3, "refractive_index_at_589_nm": 3.74, "refractive_index_at_589_nm_by_polarisation": {"along b": 3.86, "at 32° from a": 3.41, "at 56° from c": 4.21}, "birefringence_at_long_wavelengths": 0.748, "birefringence_at_589_nm": 0.802, "abbe_number": null, "onset_of_direct_absorption_at_1_per_μm_eV": 1.47, "onset_above_band_gap_eV": 0.32, "onset_of_direct_absorption_at_10_per_μm_eV": 1.71, "direct_absorption_at_589_nm_per_μm": 22, "efficiency_of_an_ideal_solar_cell_0.5_μm_thick_by_direct_absorption_percent": 23.6}, "structure": {"cell": {"a": 9.616, "b": 4.301, "c": 12.33, "beta": 113.36}, "sites": [["Cs", "2e", 0.237, 0.25, 0.2874], ["Bi", "2e", 0.6287, 0.25, 0.1573], ["Ge", "2e", 0.1144, 0.25, 0.5478], ["Te", "2e", 0.1135, 0.25, 0.7646], ["Te", "2e", 0.6245, 0.25, 0.9075], ["Te", "2e", 0.6785, 0.25, 0.4274]], "relaxed_in": "r²SCAN+rVV10", "starting_structure": "a calculated one from the Alexandria database"}, "ground_state": {"method": "r²SCAN+rVV10", "program": "dft", "energy_above_hull_meV_per_atom": 21, "magnetic_order": "none"}, "notes_on_the_results": {"notes": ["Every transition is moved up by 0.29 eV, which makes the least direct gap 1.40 eV, as in HSE06. The band gap in HSE06 is 1.16 eV, and without phonons nothing is absorbed between the two.", "The transition across r²SCAN+rVV10's least direct gap, at Γ, is weak: its Kane energy 2|p|²/m is 0.76 eV, as a mean over polarisations. The first transition at that point whose mean Kane energy is 1 eV or more lies 0.79 eV higher.", "Some polarisation reaches 1 per μm at 1.41 eV, and at 1.66 eV all of them do, a spread of 0.26 eV. The first polarisation lies at 36° from a and the last at 27° from c, 76° apart.", "Up to 8 eV, the mean ε₂, smoothed by 0.1 eV, has peaks of 19 at 3.5 eV and 3.5 at 7.5 eV.", "Light of 589 nm lies above the direct gap, so the index there is the real part of a complex one, which we haven't tested and which can change fast with the wavelength. The mean index doesn't rise from 656 nm to 486, where it is 4.15 and 3.73, so it has no Abbe number.", "Sunlight (AM1.5G) offers 42.1 mA/cm² above the band gap of 1.16 eV, of which a film 500 nm thick on a mirror, with no reflection at its front, absorbs 30.0 by direct transitions. With only the radiative loss of a perfect absorber with that gap, a film's efficiency would be 23.6%.", "Spin–orbit coupling, which is left out, narrows the least direct gap by 0.39 eV, and may move the onsets by as much. A solar cell's efficiency could be far from this one."]}, "run_times": {"this_property": ["HSE06 single point with band energies (12 atoms, 48 k-points, bands at 6 k-points): 23 s on 32 vCPUs (AMD EPYC).", "r²SCAN+rVV10 single point with independent-particle optics (12 atoms, 70 k-points, 165 bands, k·p interpolation between the k-points): 71 s on 16 vCPUs (Intel Xeon).", "r²SCAN+rVV10 single point with independent-particle optics (12 atoms, 70 k-points, 1 k-point for the optics, 22 empty bands): 13 s on 16 vCPUs (AMD EPYC).", "Together these used 35 vCPU-minutes."]}}